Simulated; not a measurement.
{"formula": "Hf2TiNiIr2Al3", "space_group": "Amm2", "property": "Bader charges", "method": {"name": "r²SCAN, with Bader's analysis of the density", "program": "our DFT code", "known_error": "In our tests on over 100 crystals, our DFT code's and VASP's mean charges of an element differed by 0.01 e in the median, and by about 0.3 e at most, in perchlorates, where our DFT code's match a calculation with all the electrons."}, "notes": ["Sites are numbered by element in the order of the structure's list, and are given only where an element's atoms differ by 0.05 e or more.", "A Bader charge is not an oxidation state: in a salt it's usually smaller, and in an alloy it also counts how the atoms share the space.", "Our own script averages the atoms' charges, and gives any maximum of the density on a bond between two like atoms of a non-metal or metalloid to those atoms.", "Electrons between the atoms, as in an electride, count as an atom's unless the density has a maximum there.", "The values leave out spin–orbit coupling."], "structure": {"cell": {"a": 3.164, "b": 12.467, "c": 7.242}, "sites": [["Hf", "4d", 0, 0.1976, 0], ["Ti", "2a", 0, 0, 0.4101], ["Ni", "2a", 0, 0, 0.8054], ["Ir", "4e", 0.5, 0.1623, 0.3062], ["Al", "2b", 0.5, 0, 0.0653], ["Al", "4e", 0.5, 0.1251, 0.6711]], "relaxed_in": "r²SCAN", "starting_structure": "a calculated one from the Open Quantum Materials Database"}, "values": {"mean_charges_e": {"Hf": 1.63, "Ti": 1.48, "Ni": -3.06, "Ir": -2.98, "Al": 1.42}, "charges_of_unlike_sites_e": {"Al1": 1.48, "Al2": 1.4}, "mean_basin_volumes_Å3": {"Hf": 13.2, "Ti": 10.1, "Ni": 24.4, "Ir": 27.9, "Al": 8.8}}, "ground_state": {"method": "r²SCAN", "program": "our DFT code", "energy_above_hull_meV_per_atom": 21, "magnetic_order": "none"}, "run_times": {"this_property": ["Our DFT code, r²SCAN single point with Bader charges (9 atoms, 600 k-points): 65 s on 4 vCPUs (AMD EPYC)."]}}